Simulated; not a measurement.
{"formula": "Ba3Zn2In3", "space_group": "Cmcm", "property": "relaxed structure and formation energy", "method": {"name": "r²SCAN", "program": "dft", "known_error": "On alloys and other crystals with few anions or none in our tests, it missed measured formation enthalpies by 0.05 eV per atom and volumes by 1.5% on average. Its competing phases and elements may have used any of our builds. Put on one zero, their energies agreed within 0.13 meV per atom in nine of ten, but about one magnetic run in fifty ended in another state."}, "notes": ["The hull is built from a list of measured and predicted phases of these elements, in the same method. Most of those were relaxed by a learned potential and then loosely by DFT, which in a few left the potential's cell as it was.", "The states at the Fermi level are averaged over about 0.1 eV.", "A label such as Ba1 counts that element's sites, in the structure's order.", "The formation energy is relative to bcc Ba, hcp Zn and tetragonal In."], "structure": {"cell": {"a": 5.128, "b": 11.85, "c": 16.9}, "sites": [["Ba", "4c", 0, 0.0943, 0.25], ["Ba", "8f", 0, 0.3974, 0.1058], ["Zn", "8f", 0, 0.3007, 0.5978], ["In", "4c", 0, 0.7929, 0.25], ["In", "8f", 0, 0.119, 0.0366]], "relaxed_in": "r²SCAN", "before_relaxation": {"source": "a guess, made by putting other elements into a known structure and scaling its cell", "space_group": "Cmcm", "cell": {"a": 5.118, "b": 11.982, "c": 16.979}, "sites": [["Ba", "4c", 0, 0.1126, 0.25], ["Ba", "8f", 0, 0.3983, 0.1069], ["Zn", "8f", 0, 0.3009, 0.597], ["In", "4c", 0, 0.8187, 0.25], ["In", "8f", 0, 0.1114, 0.0371]]}}, "values": {"formation_energy_eV_per_atom": -0.438, "energy_above_hull_meV_per_atom": 57, "cohesive_energy_eV_per_atom": 2.47, "band_gap_eV": 0.0, "states_at_fermi_level_per_eV_per_atom": 0.67, "unenhanced_sommerfeld_coefficient_mJ_per_K2_per_mol_of_atoms": 1.57, "density_g_per_cm3": 5.74, "volume_Å3_per_atom": 32.09, "magnetic_order": "none", "dimensions_of_bonding": 3, "is_polar": false, "nearest_neighbours_Å": {"Zn–In": 2.8, "Ba–In": 3.48, "Ba–Zn": 3.48}, "neighbours": {"Ba1": "5 In (2 at 3.48, 1 at 3.57 and 2 at 3.62 Å), 4 Zn at 3.84 Å and 6 Ba (4 at 4.24 and 2 at 4.34 Å)", "Ba2": "4 Zn (2 at 3.48, 1 at 3.58 and 1 at 3.63 Å), 7 In at 3.50 to 3.85 Å and 4 Ba (2 at 4.24, 1 at 4.33 and 1 at 4.34 Å)", "Zn": "4 In (1 at 2.80, 2 at 2.92 and 1 at 3.13 Å) and 6 Ba at 3.48 to 3.84 Å", "In1": "2 Zn at 2.80 Å (133° apart) and 7 Ba (2 at 3.48, 1 at 3.57 and 4 at 3.75 Å)", "In2": "3 Zn (2 at 2.92 and 1 at 3.13 Å), 1 In at 3.08 Å and 6 Ba at 3.50 to 3.85 Å"}, "lowest_mixture_of_other_formulas": [{"formula": "BaIn", "space_group": "Cmcm", "share_of_atoms": 0.55, "formation_energy_eV_per_atom": -0.579, "structure_is_from": "the Materials Project"}, {"formula": "BaZn5", "space_group": "Cmcm", "share_of_atoms": 0.3, "formation_energy_eV_per_atom": -0.26, "structure_is_from": "the Materials Project"}, {"formula": "BaIn2", "space_group": "Imma", "share_of_atoms": 0.15, "formation_energy_eV_per_atom": -0.655, "structure_is_from": "the Materials Project"}], "energy_above_that_mixture_meV_per_atom": 57}, "notes_on_the_results": {"notes": ["DFT reaches this structure both by itself and after a learned potential has taken the relaxation's first steps. No distortion of lower symmetry was looked for, except any that an order of spins or orbitals brings, so the crystal may be unstable against one.", "Another structure of this formula, one from Alexandria in space group Cmcm too but with its atoms arranged differently, lies 15 meV per atom below the crystal. That structure has a formation energy of −0.453 eV per atom and 32.6 Å³ per atom, and is listed with 16 atoms in its primitive cell. On its own mesh of k-points, that structure's gap is zero in r²SCAN.", "No moments survive from a start with parallel spins."]}, "run_times": {"relaxation_and_ground_state": ["The learned potential PET-MAD, first guess at the structure, which DFT may not use (16 atoms): 21 s on 4 vCPUs (AMD EPYC).", "r²SCAN single point, 3 runs (16 atoms): from 32 s (80 k-points, light settings) to 64 s (24 k-points, spin-polarised) on 4 vCPUs (Intel Xeon), summing to 2.6 min.", "r²SCAN single point, 2 runs (16 atoms): 11 s (225 k-points) and 16 s (80 k-points, spin-polarised, light settings) on 16 vCPUs (Intel Xeon).", "r²SCAN relaxation, 3 runs (16 atoms): from 22 s (96 k-points, 6 steps) to 50 s (40 k-points, spin-polarised, 6 steps) on 16 vCPUs (Intel Xeon), summing to 1.8 min.", "r²SCAN single point with band energies (16 atoms, 96 k-points, bands at 112 k-points): 68 s on 16 vCPUs (Intel Xeon).", "Together these used 66 vCPU-minutes."]}}